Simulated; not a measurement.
{"formula": "Na4BaP2", "space_group": "R-3m", "property": "relaxed structure and formation energy", "method": {"name": "r²SCAN+rVV10", "program": "dft"}, "notes": ["A learned potential took the relaxation's first steps, and DFT finished it. No distortion of lower symmetry was looked for, except any that an order of spins or orbitals brings, so the crystal may be unstable against one.", "The hull is built from a list of measured and predicted phases of these elements, in the same method. Most of those were relaxed by a learned potential and then loosely by DFT, which in a few left the potential's cell as it was.", "A label such as Na1 counts that element's sites, in the structure's order.", "The formation energy is relative to bcc Na, bcc Ba and black P (measured enthalpies usually start from red P or else from white P, which lies higher).", "Our list of phases has no other structure of this formula, so none was compared.", "The gap in r²SCAN+rVV10 is typically 20 to 30% too narrow, by our tests."], "structure": {"cell": {"a": 4.869, "c": 25.548}, "sites": [["Na", "6c", 0, 0, 0.1384], ["Na", "6c", 0, 0, 0.4193], ["Ba", "3a", 0, 0, 0], ["P", "6c", 0, 0, 0.2528]], "relaxed_in": "r²SCAN+rVV10", "before_relaxation": {"source": "a calculated one, made by putting other elements into a structure from the Materials Project or the Crystallography Open Database and relaxing it with the learned potential PET-OMat", "space_group": "R-3m", "cell": {"a": 4.924, "c": 25.832}, "sites": [["Na", "6c", 0, 0, 0.1392], ["Na", "6c", 0, 0, 0.4197], ["Ba", "3a", 0, 0, 0], ["P", "6c", 0, 0, 0.2534]]}}, "values": {"formation_energy_eV_per_atom": -0.671, "energy_above_hull_meV_per_atom": 19, "cohesive_energy_eV_per_atom": 2.65, "band_gap_eV": 1.43, "gap_is_direct": false, "least_direct_gap_eV": 1.46, "density_g_per_cm3": 2.77, "volume_Å3_per_atom": 24.98, "magnetic_order": "none", "dimensions_of_bonding": 3, "is_polar": false, "nearest_neighbours_Å": {"Na–P": 2.81, "Ba–P": 3.48}, "neighbours": {"Na1": "4 P (1 at 2.92 and 3 at 3.18 Å) and 6 Na (3 at 3.11 and 3 at 3.16 Å) [NaP₄ tetrahedron, angles 100 to 118°]", "Na2": "3 P at 2.81 Å [NaP₃ trigonal plane]", "Ba": "6 P at 3.48 Å [BaP₆ octahedron]", "P": "7 Na (3 at 2.81, 1 at 2.92 and 3 at 3.18 Å) and 3 Ba at 3.48 Å"}, "shortest_distances_of_other_pairs_Å": {"Na–Ba": 3.54}, "lowest_mixture_of_other_formulas": [{"formula": "Na3P", "space_group": "P6_3/mmc", "share_of_atoms": 0.571, "formation_energy_eV_per_atom": -0.464, "structure_is_from": "the Materials Project"}, {"formula": "NaBaP", "space_group": "P-62m", "share_of_atoms": 0.429, "formation_energy_eV_per_atom": -0.991, "structure_is_from": "the Materials Project"}], "energy_above_that_mixture_meV_per_atom": 19}, "notes_on_the_results": {"notes": ["Through its 4 P, Na1 shares a face with 1 Ba, edges with 6 Na, and corners with 12 Na (Na–P–Na 87 to 149°) and 9 Ba. Through its 3 P, Na2 shares edges with 3 Na and 3 Ba, and corners with 12 Na (Na–P–Na 87 to 149°) and 3 Ba. Through its 6 P, Ba shares faces with 2 Na, edges with 6 Na and 6 Ba, and corners with 24 Na.", "The relaxed crystal is itself among the listed phases, one from Alexandria.", "No moments survive from a start with parallel spins.", "The band gap is indirect, from a point near k = (0.05, 0.05, 0) to Γ. At their nearest, the two edges' k-points lie 0.13 Å⁻¹ apart. The least direct gap lies at Γ. Here k is in the reciprocal axes of the conventional cell."], "on_the_method": {"known_error": "On compounds with a large volume per atom in our tests, it missed measured formation enthalpies by 0.06 eV per atom and volumes by 1.7% on average. Its competing phases and elements may have used any of our builds. Put on one zero, their energies agreed within 0.13 meV per atom in nine of ten, but about one magnetic run in fifty ended in another state."}}, "run_times": {"relaxation_and_ground_state": ["The learned potential PET-MAD, first guess at the structure, which DFT may not use (7 atoms): 11 s on 4 vCPUs (Intel Xeon).", "r²SCAN+rVV10 single point, 2 runs (7 atoms): 8 s (50 k-points, spin-polarised) and 11 s (256 k-points) on 4 vCPUs (Intel Xeon).", "r²SCAN+rVV10 relaxation (7 atoms, 50 k-points, 5 steps): 8 s on 4 vCPUs (Intel Xeon).", "r²SCAN+rVV10 single point with band energies, 2 runs (7 atoms, 50 k-points): 8 s (bands at 18 k-points) and 11 s (bands at 56 k-points) on 4 vCPUs (Intel Xeon).", "Together these used 3.8 vCPU-minutes."]}}